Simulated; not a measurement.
{"property": "how strain changes a point defect's energies", "host": "bcc W", "formula": "W", "defect": "Cd on a site of W", "symbol": "Cd_W", "method": "Plane-wave PAW DFT, in a supercell of 128 sites with 6×6×6 k-points, Methfessel–Paxton smearing of 0.2 eV and the defect's own symmetry, at 0 K and without vibrations, dispersion or spin–orbit coupling. It started on that site and was rattled and relaxed, and no other site was searched. PBEsol relaxed the atoms to 0.005 eV/Å without strain, and to 0.01 at each strain of the series. r²SCAN and RPBE each moved the atoms again, without strain. Each method has its own lattice and elastic constants, and its cutoff's middle is 390 eV in PBEsol, 450 eV in r²SCAN and 390 eV in RPBE. Each relaxed cell was searched for lower electronic states of that symmetry. A strained one starts from the unstrained structure and magnetic order, so another form may come lower under strain. Dipoles come from the stress less the perfect supercell's, averaged over the defect's own symmetry.", "known_error": "On about 4×4×4 k-points the main method (PBEsol, or RPBE in Fe, Co and Ni) missed 63 measured volumes of solutes and vacancies in elemental metals by just over 25% of their mean size on average, with every clear sign right, which narrowly fails a mark that was set beforehand. It was worst in iron and for both vacancies that were checked, whose contractions came out about twice the measured ones. No compound was checked. The series' departures from straight lines depend on the k-mesh, and are unsure.", "definitions": "Strain and stress are positive in tension. The conventional cell's a lies along x and its b in the plane of x and y, and tensors are listed as xx, yy, zz, yz, xz and xy. The elastic dipole is minus the formation energy's slope in the strain, with the atoms' chemical potentials fixed. The relaxation volume is that energy's slope in the pressure, where 1 Å³ is 6.24 meV/GPa. It's the crystal's change of volume at a fixed number of sites. An atom's listed neighbours are only its nearest, and may leave out bonds that are over about a tenth longer. Under biaxial strain the crystal is a film on the named plane with a free face, and under uniaxial stress a bar along the named direction with free sides, both by linear elasticity.", "notes": [], "host_crystal": {"space_group": "Im-3m", "a_b_c_Å": {"PBEsol": [3.154, 3.154, 3.154], "r²SCAN": [3.169, 3.169, 3.169], "RPBE": [3.197, 3.197, 3.197]}, "volume_per_atom_Å3": {"PBEsol": 15.69, "r²SCAN": 15.91, "RPBE": 16.34}, "bulk_modulus_GPa": {"PBEsol": 322, "r²SCAN": 319, "RPBE": 293}, "elastic_constants_in_PBEsol_GPa": {"C11": 549, "C12": 209, "C44": 149}}, "structure_in_PBEsol": {"point_group_within_0.04_Å": "m-3m", "in_words": "One Cd has 8 W at 2.79 Å, and lies on a site of W, which in the perfect crystal has 8 neighbours at a mean 2.73 Å.", "nearest_atoms_Å": ["Cd 0.00 0.00 0.00", "W 1.61 1.61 -1.61", "W -1.61 -1.61 1.61", "W -1.61 -1.61 -1.61", "W -1.61 1.61 -1.61", "W 1.61 1.61 1.61", "W 1.61 -1.61 -1.61", "W 1.61 -1.61 1.61", "W -1.61 1.61 1.61"]}, "Bader_charges_and_volumes_in_PBEsol": "Cd -0.17 e and 14.9 Å³", "elastic_dipole_eV": {"PBEsol": [5.0, 5.0, 5.0, 0.0, 0.0, 0.0], "r²SCAN": [5.3, 5.3, 5.3, 0.0, 0.0, 0.0], "RPBE": [5.6, 5.6, 5.6, 0.0, 0.0, 0.0]}, "relaxation_volume_Å3": {"PBEsol": 2.5, "r²SCAN": 2.7, "RPBE": 3.1}, "slopes_of_the_formation_energy": {"meV_per_%_of_biaxial_strain": {"(1 1 0)": {"PBEsol": -58, "r²SCAN": -63, "RPBE": -67}}, "meV_per_%_of_strain_under_uniaxial_stress": {"[1 0 0]": {"PBEsol": -22, "r²SCAN": -25, "RPBE": -25}}}, "agreement_of_the_methods": "Each of the defect's volumes and slopes has 3 methods. Of the 3 that aren't close to zero, they agree on every sign, and their range is a median 13% of the largest size.", "series_in_PBEsol": {"hydrostatic_pressure": {"volume_change_%": [-1.5, 0.0, 1.5], "pressure_GPa": [5.0, 0.0, -4.67], "defect": {"change_in_formation_energy_meV": [72, 0, -76], "mean_distance_from_Cd_to_its_8_nearest_W_Å": [2.774, 2.79, 2.806]}}, "biaxial_strain_on_(1 1 0)": {"strain_%": [-2.0, -1.0, 0.0, 1.0, 2.0], "stress_GPa": [-12.59, -5.97, 0.0, 5.35, 10.14], "volume_change_per_unit_strain": 1.17, "defect": {"change_in_formation_energy_meV": [100, 52, 0, -64, -135], "mean_distance_from_Cd_to_its_8_nearest_W_Å": [2.765, 2.777, 2.79, 2.802, 2.815]}}, "uniaxial_stress_along_[1 0 0]": {"strain_%": [-1.0, 0.0, 1.0], "stress_GPa": [-4.45, 0.0, 4.21], "volume_change_per_unit_strain": 0.45, "defect": {"change_in_formation_energy_meV": [14, 0, -30], "mean_distance_from_Cd_to_its_8_nearest_W_Å": [2.785, 2.79, 2.795]}}}, "run_times": ["PBEsol relaxation, in the DFT code (128 atoms): 175 s on 32 vCPUs (Intel Xeon).", "PBEsol relaxation and search for lower states of the perfect supercell, in the DFT code (128 atoms): 66 s on 32 vCPUs (AMD EPYC).", "PBEsol relaxation and search for lower states, in the DFT code (128 atoms): 250 s on 32 vCPUs (AMD EPYC).", "PBEsol relaxations and searches for lower states under strain of the perfect supercell, in the DFT code, 3 runs (128 atoms): 230 to 774 s each on 32 vCPUs (AMD EPYC).", "PBEsol relaxations and searches for lower states under strain, in the DFT code, 3 runs (128 atoms): 746 to 1,733 s each on 32 vCPUs (AMD EPYC, Intel Xeon).", "r²SCAN relaxation and search for lower states of the perfect supercell, in the DFT code (128 atoms): 96 s on 32 vCPUs (AMD EPYC).", "r²SCAN relaxation and search for lower states, in the DFT code (128 atoms): 1,218 s on 32 vCPUs (Intel Xeon).", "RPBE relaxation and search for lower states of the perfect supercell, in the DFT code (128 atoms): 68 s on 32 vCPUs (AMD EPYC).", "RPBE relaxation and search for lower states, in the DFT code (128 atoms): 723 s on 32 vCPUs (Intel Xeon)."]}